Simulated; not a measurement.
{"formula": "BaCaS2", "space_group": "P6_3/mmc", "property": "Bader charges", "method": {"name": "r²SCAN+rVV10, with Bader's analysis of the density", "program": "our DFT code", "known_error": "In our tests on over 100 crystals, our DFT code's and VASP's mean charges of an element differed by 0.01 e in the median, and by about 0.3 e at most, in perchlorates, where our DFT code's match a calculation with all the electrons."}, "notes": ["A Bader charge is not an oxidation state: in a salt it's usually smaller, and in an alloy it also counts how the atoms share the space.", "Our own script averages the atoms' charges, and gives any maximum of the density on a bond between two like atoms of a non-metal or metalloid to those atoms.", "The remaining notes are on the crystal's structure and ground state.", "The gap in r²SCAN+rVV10 is typically 20 to 30% too narrow, by our tests."], "structure": {"cell": {"a": 4.195, "c": 14.248}, "sites": [["Ba", "2c", "1/3", "2/3", 0.25], ["Ca", "2a", 0, 0, 0], ["S", "4f", "1/3", "2/3", 0.6106]], "relaxed_in": "r²SCAN+rVV10", "starting_structure": "a calculated one from the Alexandria database"}, "values": {"mean_charges_e": {"Ba": 1.42, "Ca": 1.53, "S": -1.48}, "mean_basin_volumes_Å3": {"Ba": 27.0, "Ca": 13.8, "S": 33.9}}, "ground_state": {"method": "r²SCAN+rVV10", "program": "our DFT code", "energy_above_hull_meV_per_atom": 62, "magnetic_order": "none"}, "run_times": {"this_property": ["Our DFT code, r²SCAN+rVV10 single point with Bader charges (8 atoms, 243 k-points): 13 s on 4 vCPUs (AMD EPYC)."]}}